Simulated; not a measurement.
{"formula": "BaPtAgSn2", "space_group": "P4/nmm", "property": "optical response and colour of a metal", "method": {"name": "r²SCAN", "program": "dft", "known_error": "In our tests on 21 metals, its reflectance near 633 nm missed the measured one by 4 percentage points in the median, but by 19 to 28 in copper, TiN and AuAl₂, and in an earlier test by 38 in VN."}, "notes": ["The spectrum is that of independent particles, without local fields or spin–orbit coupling. The free electrons' damping isn't calculated, but taken as 0.1 eV. The transitions between bands are smeared by 0.1 eV, and their lifetimes, which would smooth peaks and dips, are left out.", "A reflectance is a flat surface's at normal incidence, and the colour is that of its mirror reflection in daylight. They and ε are means over polarisations. The film is free-standing and has that mean ε, and the sunlight is AM1.5G. The sphere is far smaller than the wavelength, and a value for a range is a mean over photon energy. The dip is the lowest clear local minimum from 390 to 750 nm, and its place is only rough.", "r²SCAN puts the filled d bands of Ag too high, so any transitions from them begin too low, in a true metal by some tenths of an eV.", "The lowest plasmon is taken as the first energy at which ε₁ rises through zero with an ε₂ under 2, or under 5 if that zero is sharp. The strongest peak of energy loss can lie far higher. Over 8 eV ε₁ often grazes zero, so the plasmon can be many eV wide, and another zero could have counted. Its energy hasn't been tested against measurement."], "values": {"unscreened_plasma_energy_of_free_electrons_eV": 4.57, "least_unscreened_plasma_energy_over_polarisations_eV": 3.85, "polarisation_of_plasmon_and_onset": "across c", "lowest_plasmon_eV": 11.09, "interband_onset_eV": null, "reflectance_percent": {"450 nm": 41, "550 nm": 58, "633 nm": 61, "650 nm": 61}, "permittivity_at_633_nm": {"ε1": -6.9, "ε2": 14}, "dip_in_reflectance": {"wavelength_nm": 400, "reflectance_percent": 31}, "interband_ε2": {"0.5 eV": 48, "0.75 eV": 28, "1 eV": 25, "1.25 eV": 21, "1.5 eV": 19, "2 eV": 13, "3 eV": 5.9, "5 eV": 6.9}, "plasmonic_quality_−ε1/ε2_at_633_nm": 0.5, "colour_CIELAB": {"L*": 80, "a*": -3, "b*": 15, "C*": 16}, "sunlight_absorbed_by_an_opaque_piece_percent": 40, "daylight_through_a_10_nm_film_percent": 38, "width_of_hyperbolic_range_eV": 0.0, "absorption_of_a_small_sphere_in_water_um2_per_um3": {"400 to 700 nm": 29, "700 to 1350 nm": 6.5}, "mean_interband_ε2_from_800_to_2500_nm": 26}, "structure": {"origin_choice": 2, "cell": {"a": 4.808, "c": 10.966}, "sites": [["Ba", "2c", 0.25, 0.25, 0.2496], ["Pt", "2c", 0.25, 0.25, 0.6161], ["Ag", "2a", 0.75, 0.25, 0], ["Sn", "2b", 0.75, 0.25, 0.5], ["Sn", "2c", 0.25, 0.25, 0.8611]], "relaxed_in": "r²SCAN", "starting_structure": "a guess, made by putting other elements into another crystal's structure, and relaxing or resizing it with learned potentials"}, "ground_state": {"method": "r²SCAN", "program": "dft", "energy_above_hull_meV_per_atom": 0, "magnetic_order": "none"}, "notes_on_the_results": {"notes": ["The free electrons' plasma energy is 4.57 eV (4.9 across c and 3.9 along c). The plasmon is given for light polarised across c, where the crystal conducts best. That polarisation's ε₁ first rises through zero at 2.97 eV, but with an ε₂ of 6.7 that is too damped to count as a plasmon. The lowest zero that is sharp, or has little loss, is the plasmon at 11.09 eV.", "Up to 8 eV, the mean ε₂ of the transitions between bands has a local peak of 8.2 at 3.6 eV. For light polarised across c, the ε₂ of the transitions between bands is already over 1 at 0.3 eV, the lowest energy that is looked at, so no onset is given. A clear window, in which it stays under 1 just above the plasmon, is looked for only where the plasmon lies under 5 eV.", "At 633 nm, depending on the polarisation, it reflects 57% across c and 67% along c, a contrast of 10 points.", "Between 0.5 and 5 eV, a small sphere of it in water absorbs with its most prominent peak at 2.68 eV, where its cross-section for each volume is 48 μm² per μm³ and ε is −2.3 + 3.5i for the polarisation that absorbs most. By 5 eV that cross-section has risen further, to 61. The sphere's plasmon needs ε₁ near −3.5 and a small ε₂.", "From 4.50 eV to 5.16 eV, ε₁ is negative for one polarisation and positive for another, and that is the widest of several such stretches. But to count as hyperbolic it has to be larger in size than ε₂ in both, and no such range is 0.05 eV wide. Within that stretch it comes nearest at 4.94 eV, where ε is 0.43 + 6.8i across c and −0.47 + 7.1i along c."]}, "run_times": {"this_property": ["r²SCAN single point with independent-particle optics (10 atoms, 256 k-points, 128-point k-mesh for the optics, 169 bands, k·p interpolation between the k-points): 1.9 min on 4 vCPUs (AMD EPYC)."]}}